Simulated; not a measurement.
{"formula": "CaLa4Mg", "space_group": "P4/mmm", "property": "altermagnetism and spin splitting", "method": {"name": "r²SCAN", "program": "dft", "known_error": "Its classing of a given order agreed with a second analysis for all 137 antiferromagnets in our tests, so it is as sure as the calculated order and structure."}, "caution": "The crystal's structure or ground state is in some doubt; see the notes after the results.", "structure": {"cell": {"a": 3.837, "c": 15.113}, "sites": [["Ca", "1a", 0, 0, 0], ["La", "2g", 0, 0, 0.356], ["La", "2h", 0.5, 0.5, 0.1897], ["Mg", "1d", 0.5, 0.5, 0.5]], "relaxed_in": "r²SCAN", "starting_structure": "a calculated one from the Alexandria database"}, "values": {"is_altermagnet": false, "largest_spin_moment_within_a_sphere_μB": 0.07}, "ground_state": {"method": "r²SCAN", "program": "dft", "energy_above_hull_meV_per_atom": 32, "magnetic_order": "antiferromagnetic"}, "notes_on_the_results": {"notes": ["In the calculated order, spins are opposed in half of the La1–La2 pairs at 3.70 Å and in half of the La1–La1 pairs at 3.84 Å. An element's sites are numbered as they come in the structure. The real crystal's pattern can be another.", "It isn't an altermagnet, since a translation takes one spin's atoms to the other's, which makes the two spins' bands the same at every k-point. None of the orders that were searched is one.", "The remaining notes are on the crystal's structure and ground state.", "DFT often gives a metal weak moments that the real one lacks, so this one's may not be real.", "In its magnetic order, a distortion shifts atoms by up to 0.01 Å, which is averaged out in the structure that is given."]}}